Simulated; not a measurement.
{"formula": "Na3Ce2MnSe6", "space_group": "C2/m", "property": "orbital make-up of the electronic states", "method": {"name": "r²SCAN+rVV10, with Löwdin's projections of the states", "program": "our DFT code", "known_error": "In our tests on 61 crystals, our DFT code and VASP agreed within 0.05 eV on a centre and 1 point on a share nine times in ten, but another choice of orbitals often changes a share by 10 to 60% of itself, and typically moves a centre by 0.1 eV, or by 0.3 for an early metal's d and 0.7 for a metal's p."}, "notes": ["Our DFT code projects the states on free atoms' orbitals, made orthogonal by Löwdin's method, and our own script averages over energy, so counts and shares are approximate.", "A shell's centre is the mean energy of the middle 80% of its filled states, over all its element's atoms, and its marks are the means around their 10% and 90% points. Its count includes its share of the bonds, so a formally empty shell has one too.", "Energies are from the Fermi level, and states are counted down to −12 eV, or −17 for Ce 5d and Se 4p. A shell may have gaps between its marks, so its centre is a mean and needn't be a level. Weight in a distant band can pull a mark far out, and the centre too.", "Densities of states are of both spins, and are converged to about 5%, except beside narrow peaks and in dips. Those at the Fermi level are averaged over about 0.1 eV, so beside a steep edge they take in its tail.", "Most metals' empty p shells aren't projected on, so their neighbours' counts and shares take in part of that weight.", "The d shell of Ce is wide enough to take in part of the neighbours' states, so its weight in the filled states and at the Fermi level can be too high.", "These states are calculated without spin–orbit coupling, which would split Ce 4f and Se 4p.", "The remaining notes are on the crystal's structure and ground state.", "r²SCAN leaves the 4f electron of trivalent Ce at the Fermi level, which can make an insulator a metal. A partly filled 4f shell has several states in r²SCAN, and a calculation can end in one that is up to 0.1 eV per atom above the lowest.", "Without a U, r²SCAN+rVV10 can turn an insulating sulfide or selenide with moments into a metal, as r²SCAN did GaV₄S₈ in our tests, though most such metals had no gap in HSE06 either.", "r²SCAN+rVV10 can give a metal moments that are too large, or that the real one lacks, and can choose the wrong order."], "caution": "The crystal's structure or ground state is in some doubt; see the notes after the results.", "structure": {"cell": {"a": 7.149, "b": 12.373, "c": 7.247, "beta": 109.27}, "sites": [["Na", "2a", 0, 0, 0], ["Na", "4g", 0, 0.3326, 0], ["Ce", "4h", 0, 0.1668, 0.5], ["Mn", "2d", 0, 0.5, 0.5], ["Se", "4i", 0.2559, 0, 0.7308], ["Se", "8j", 0.2378, 0.3392, 0.7314]], "relaxed_in": "r²SCAN+rVV10", "starting_structure": "a calculated one from the Alexandria database"}, "values": {"filled_shells": {"Ce 5d": {"electrons_per_atom": 2.0, "centre_eV": null, "lower_mark_eV": null, "upper_mark_eV": -1.7}, "Ce 4f": {"electrons_per_atom": 1.1, "centre_eV": -0.71, "lower_mark_eV": -2.0, "upper_mark_eV": 0.0}, "Mn 3d": {"electrons_per_atom": 5.3, "centre_eV": -3.09, "lower_mark_eV": -3.8, "upper_mark_eV": -1.3}, "Se 4p": {"electrons_per_atom": 4.8, "centre_eV": -2.27, "lower_mark_eV": -3.6, "upper_mark_eV": -1.2}}, "states_at_the_fermi_level_per_eV_per_atom": 0.93, "mean_states_per_eV_per_atom_in_ranges_from_the_fermi_level": {"−1.5 to 0 eV": 0.51, "−0.3 to 0 eV": 0.28, "0 to 0.3 eV": 0.28, "0 to 1.5 eV": 1.37}, "shares_at_the_fermi_level_percent": {"Ce 4f": 99}, "states_at_the_fermi_level_per_eV_per_atom_of_its_element": {"Ce 5d": 0.006, "Ce 4f": 5.56, "Mn 3d": 0.004, "Se 4p": 0.005}}, "ground_state": {"method": "r²SCAN+rVV10", "program": "our DFT code", "energy_above_hull_meV_per_atom": 16, "magnetic_order": "antiferromagnetic", "kind_of_order_is_decided_in_this_method": false}, "notes_on_the_results": {"notes": ["Part of Ce 5d lies far down, among the s bands, which pull its lower mark down to −11.7 eV, and can pull its centre too, which comes out at −3.58 eV, so neither is given as a value.", "Within 1.5 eV of the Fermi level the density of states, per eV and atom and averaged over about 0.1 eV, is highest (4.08) at +1.25 eV. It stays above half of that from +1.07 to +1.43 eV. Unaveraged, it is under 0.002, as in a gap or a very light band, from about +0.03 to +0.63 eV.", "The remaining notes are on the crystal's structure and ground state.", "The magnetic order is undecided, since the lowest states are too close to rank with confidence.", "The ground state's Fermi level lies less than 0.1 eV above a gap of about 0.4 eV, with 2 electrons between them for every 24 atoms, and less than 0.1 eV below a gap of about 0.7 eV, with 2 holes between them for every 24 atoms."]}, "run_times": {"this_property": ["Our DFT code, r²SCAN+rVV10 single point with density of states (24 atoms, 75 k-points, 600-point k-mesh for the density of states, spin-polarised): 15 min on 16 vCPUs (Intel Xeon)."]}}